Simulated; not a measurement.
{"formula": "Ca2Cu4GeSi", "space_group": "P-3m1", "property": "electric field gradients and quadrupole couplings", "method": {"name": "r²SCAN", "program": "dft", "known_error": "In our tests on 74 crystals, 83 quadrupole couplings of various elements lay typically 10% from the measured ones, and within 25% four times in five, though small ones can be far off."}, "notes": ["The gradients are for atoms at rest. Vzz is the tensor's principal value of largest size. A coupling is the size of eQVzz/h, for the isotope's tabulated quadrupole moment Q (Stone, IAEA, INDC(NDS)-0833, 2021). A site's number counts its element's sites in the structure's order."], "caution": "Some of these results are doubtful; see the notes after them.", "structure": {"cell": {"a": 4.11, "c": 9.887}, "sites": [["Ca", "2d", "1/3", "2/3", 0.2507], ["Cu", "2d", "1/3", "2/3", 0.5435], ["Cu", "2d", "1/3", "2/3", 0.9521], ["Ge", "1a", 0, 0, 0], ["Si", "1b", 0, 0, 0.5]], "relaxed_in": "r²SCAN", "starting_structure": "a calculated one from the Open Quantum Materials Database"}, "values": {"sites": {"Ca": {"Vzz_1e21_V_per_m2": -1.87, "asymmetry": 0.0, "isotope": "43Ca", "quadrupole_coupling_size_MHz": 1.84, "highest_NQR_line_MHz": 0.394}, "Cu1": {"Vzz_1e21_V_per_m2": 5.12, "asymmetry": 0.0, "Vzz_axis": "along c", "isotope": "63Cu", "quadrupole_coupling_size_MHz": 27.2, "highest_NQR_line_MHz": 13.6}, "Cu2": {"Vzz_1e21_V_per_m2": 4.9, "asymmetry": 0.0, "Vzz_axis": "along c", "isotope": "63Cu", "quadrupole_coupling_size_MHz": 26.1, "highest_NQR_line_MHz": 13.0}, "Ge": {"Vzz_1e21_V_per_m2": 5.12, "asymmetry": 0.0, "isotope": "73Ge", "quadrupole_coupling_size_MHz": 24.3, "highest_NQR_line_MHz": 4.04}, "Si": {"Vzz_1e21_V_per_m2": 1.94, "asymmetry": 0.0}}}, "ground_state": {"method": "r²SCAN", "program": "dft", "energy_above_hull_meV_per_atom": 54, "magnetic_order": "none"}, "notes_on_the_results": {"notes": ["At Cu1, a coarser mesh of k-points changes the gradient by 7%.", "By Löwdin's projections, Cu1's d orbitals hold 9.73 electrons, and dxy + dx²−y² − (dxz + dyz)/2 − dz² is −0.06, with z along the axis of Vzz; Cu2's d orbitals hold 9.75 electrons, and dxy + dx²−y² − (dxz + dyz)/2 − dz² is −0.05, with z along the axis of Vzz. These counts move charge from anions to cations, so they compare only between sites with like neighbours, and to about 0.03 electron. A positive imbalance makes Vzz more positive, but uneven p orbitals, which aren't counted, often outweigh it.", "At Ca, Ge and Si, a coarser mesh of k-points may change the gradient by up to a quarter, or by 0.04 × 10²¹ V/m² where it is small."]}, "run_times": {"this_property": ["r²SCAN single point with electric field gradients, 2 runs (8 atoms): 10 s (1,701 k-points) and 15 s (3,087 k-points) on 16 vCPUs (AMD EPYC).", "r²SCAN single point (8 atoms, 576 k-points): 19 s on 4 vCPUs (AMD EPYC).", "Together these used 7.9 vCPU-minutes."]}}